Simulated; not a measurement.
{"formula": "K3EuP2S8", "space_group": "P2_1", "property": "relaxed structure and formation energy", "method": {"name": "r²SCAN+rVV10", "program": "dft"}, "notes": ["A learned potential took the relaxation's first steps, and DFT finished it. No distortion of lower symmetry was looked for, except any that an order of spins or orbitals brings, so the crystal may be unstable against one.", "The hull is built from a list of measured and predicted phases of these elements, in the same method. Most of those were relaxed by a learned potential and then loosely by DFT, which in a few left the potential's cell as it was.", "The states at the Fermi level are averaged over about 0.1 eV.", "A label such as K1 counts that element's sites, in the structure's order.", "Our list of phases has no other structure of this formula, so none was compared.", "r²SCAN can make the volume of a compound of divalent Eu 5% too small."], "caution": "Some of these results are doubtful; see the notes after them.", "structure": {"cell": {"a": 9.725, "b": 6.589, "c": 11.03, "beta": 90.51}, "sites": [["K", "2a", 0.1012, 0, 0.151], ["K", "2a", 0.1576, 0.4977, 0.3958], ["K", "2a", 0.3307, 0.5107, 0.9207], ["Eu", "2a", 0.3843, 0.02, 0.6517], ["P", "2a", 0.1146, 0.0006, 0.8124], ["P", "2a", 0.4084, 0.9854, 0.3279], ["S", "2a", 0.0676, 0.4937, 0.1028], ["S", "2a", 0.1279, 0.2473, 0.6991], ["S", "2a", 0.1412, 0.7521, 0.7031], ["S", "2a", 0.2313, 0.9949, 0.425], ["S", "2a", 0.2862, 0.0139, 0.9196], ["S", "2a", 0.4081, 0.7446, 0.2129], ["S", "2a", 0.4306, 0.4426, 0.5531], ["S", "2a", 0.4258, 0.2452, 0.2298]], "relaxed_in": "r²SCAN+rVV10", "before_relaxation": {"source": "a guess, made by putting other elements into another crystal's structure, and relaxing or resizing it with learned potentials", "space_group": "P2_1", "cell": {"a": 9.687, "b": 6.769, "c": 11.654, "beta": 90.04}, "sites": [["K", "2a", 0.1106, 0, 0.1514], ["K", "2a", 0.1601, 0.4937, 0.3803], ["K", "2a", 0.3241, 0.505, 0.9003], ["Eu", "2a", 0.3769, 0.0234, 0.6478], ["P", "2a", 0.1186, 0.0013, 0.8176], ["P", "2a", 0.4135, 0.9805, 0.3423], ["S", "2a", 0.0652, 0.491, 0.1023], ["S", "2a", 0.1325, 0.2497, 0.717], ["S", "2a", 0.141, 0.7657, 0.7089], ["S", "2a", 0.232, 0.9895, 0.4304], ["S", "2a", 0.2893, 0.0033, 0.9194], ["S", "2a", 0.4138, 0.7502, 0.2304], ["S", "2a", 0.432, 0.4279, 0.542], ["S", "2a", 0.4385, 0.2322, 0.2498]]}}, "values": {"formation_energy_eV_per_atom": -1.177, "energy_above_hull_meV_per_atom": 0, "cohesive_energy_eV_per_atom": 3.81, "band_gap_eV": 0.0, "states_at_fermi_level_per_eV_per_atom": 0.37, "unenhanced_sommerfeld_coefficient_mJ_per_K2_per_mol_of_atoms": 0.87, "density_g_per_cm3": 2.76, "volume_Å3_per_atom": 25.24, "magnetic_order": "ferromagnetic", "kind_of_order_is_decided_in_this_method": false, "net_moment_μB_per_formula_unit": 6.01, "dimensions_of_bonding": 3, "is_polar": true, "nearest_neighbours_Å": {"P–S": 2.01, "Eu–S": 2.89, "K–S": 3.14}, "neighbours": {"K1": "9 S at 3.14 to 3.64 Å", "K2": "10 S at 3.18 to 3.79 Å [1 more S at 4.28 Å]", "K3": "9 S at 3.27 to 3.94 Å [2 more S at 4.11 to 4.20 Å]", "Eu": "8 S at 2.89 to 3.11 Å and 1 P at 3.18 Å [2 more P at 3.59 to 3.68 Å]", "P1": "4 S at 2.01 to 2.06 Å and 1 Eu at 3.18 Å", "P2": "4 S (2 at 2.03, 1 at 2.04 and 1 at 2.05 Å)", "S1": "1 P at 2.01 Å and 5 K at 3.23 to 3.39 Å", "S2, S3, S6 and S8": "1 P at 2.03 to 2.06 Å, 1 Eu at 2.89 to 3.01 Å and 4 K at 3.25 to 3.94 Å", "S4 and S5": "1 P at 2.04 Å, 1 Eu at 2.90 to 3.11 Å and 3 K at 3.14 to 3.40 Å", "S7": "1 P at 2.05 Å, 2 Eu at 2.95 and 3.02 Å and 1 K at 3.18 Å"}, "shortest_distances_of_other_pairs_Å": {"K–P": 3.49}, "lowest_mixture_of_other_formulas": [{"formula": "K4EuP2S8", "space_group": "Ibam", "share_of_atoms": 0.714, "formation_energy_eV_per_atom": -1.275, "structure_is_from": "the Materials Project"}, {"formula": "KEuP2S7", "space_group": "P2_1/c", "share_of_atoms": 0.262, "formation_energy_eV_per_atom": -0.971, "structure_is_by_analogy": true}, {"formula": "S", "share_of_atoms": 0.024}], "energy_above_that_mixture_meV_per_atom": -12}, "notes_on_the_results": {"notes": ["Through its 8 S, Eu shares a face with 1 P, edges with 2 P, and corners with 2 Eu and 1 P. Through its 4 S, P1 shares a face with 1 Eu. Through its 4 S, P2 shares edges with 2 Eu, and a corner with 1 Eu. That count leaves out K.", "The formation energy is relative to bcc K, distorted bcc Eu (antiferromagnetic in r²SCAN+rVV10), black P (measured enthalpies usually start from red P or else from white P, which lies higher) and orthorhombic S₈.", "The magnetic order is undecided, since the lowest states are too close to rank with confidence.", "Its Fermi level lies about 0.3 eV below a gap of about 2.2 eV, with 2 holes between them for every 28 atoms. r²SCAN puts europium's filled 4f states too high, which often closes a gap, and then makes its magnetic order unreliable. In that functional the crystal's electrons nearly fill whole bands, so the real one may well be a semiconductor.", "r²SCAN+rVV10 can choose the wrong magnetic order in a metal."], "on_the_method": {"known_error": "On compounds with a large volume per atom in our tests, it missed measured formation enthalpies by 0.06 eV per atom and volumes by 1.7% on average. Its competing phases and elements may have used any of our builds. Put on one zero, their energies agreed within 0.13 meV per atom in nine of ten, but about one magnetic run in fifty ended in another state."}}, "run_times": {"relaxation_and_ground_state": ["The learned potential PET-OMat, first guess at the structure, which DFT may not use (28 atoms): 13 s on 4 vCPUs (AMD EPYC).", "r²SCAN+rVV10 single point, 15 runs (spin-polarised): from 29 s (28 atoms, 12 k-points) to 2.2 min (56 atoms, 72 k-points) on 16 vCPUs (Intel Xeon), summing to 17 min.", "r²SCAN+rVV10 relaxation, 2 runs (28 atoms, spin-polarised): 65 s (60 k-points, 5 steps) and 3.8 min (48 k-points, 7 steps) on 16 vCPUs (Intel Xeon).", "r²SCAN+rVV10 single point with band energies, 3 runs (28 atoms, 144 k-points, spin-polarised): from 97 s (bands at 10 k-points) to 4.3 min (bands at 115 k-points) on 16 vCPUs (Intel Xeon), summing to 8.2 min.", "Together these used 8.0 vCPU-hours."]}}